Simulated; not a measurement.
{"formula": "Ca4IrO6", "space_group": "R-3c", "property": "barrier to an atom's migration", "of": {"atom": "O", "mechanism": "vacancy", "path": "the easiest that leads in all three directions"}, "method": {"name": "r²SCAN in a supercell, on paths from nudged elastic bands in the learned potential PET-OMat", "program": "The DFT code, with UPET 0.3.1 and ASE 3.30 for the paths"}, "notes": ["The barrier is the least energy, above the lowest form of one isolated vacancy, at which the hops that were found join into one network in three directions. The energy to make the vacancy, its binding to other defects, and zero-point motion are left out.", "The supercell has 66 atoms and repeats every 9.3 Å, with the crystal's lattice held. The vacancy is neutral, since the crystal comes out as a metal. If the real one has a gap, its vacancy may be charged, and have another barrier.", "The potential's own figures and the size corrections come from structures that the learned potential PET-OMat relaxed and DFT didn't. The potential was trained on PBE.", "Each energy has its own size correction, for the strain between the defect and its periodic copies, which the potential finds in a cell of 198 atoms.", "The limiting hop is that of DFT's path, and needn't be the one that sets the potential's own barrier.", "The search follows a limited number of forms and hops, and can miss a lower path.", "Fixed settings of the search for hops, unless a run says otherwise: BFGS relaxes the defect's forms to 0.015 eV/Å or for 150 steps, whichever comes first. Each hop is first relaxed halfway along, in up to 5 of the roomiest ways past the atoms in between. Only hops that may bear on a barrier, and a few more, get a band, by one of those ways. Another way gets one only if its middle lies below that band's top, so a lower way can be missed. A band starts with 5 to 9 images between its ends, and has springs of 1 eV/Å² and the improved tangent. FIRE moves it to 0.3 eV/Å or for 25 steps, and then, with its top image climbing and looser limits for the others, to 0.04 eV/Å or for 80 steps. A band that passes a resting place is split there. A top image that hasn't settled is then moved on its own, by BFGS. A hop is given up if its ends relax to other places, if over 0.12 eV/Å is left on its top image, or if an atom jumps over 2.2 Å between images. In a larger cell BFGS relaxes each form and saddle to 0.01 eV/Å or for 110 steps, with a saddle kept from moving along its band. Any band still running 120 minutes into the search is stopped, and so is any relaxation at 180 minutes.", "Fixed settings of DFT's correction of a hop: it takes up to 10 quasi-Newton steps, which start from the potential's force constants and move no atom over 0.2 Å. They end once the next is predicted to change the energy by under 0.02 eV, or 0.06 after the last that is allowed, and that change is added. A saddle whose first forces reach 0.15 eV/Å (rms) is also tested by a step off it, if any step is left.", "The values leave out spin–orbit coupling.", "The remaining notes are on the crystal's structure and ground state.", "The ground state's two gaps alone don't show whether spin–orbit coupling has inverted the bands.", "Without a U, r²SCAN can turn an insulating oxide or halide with moments into a metal.", "The magnetic orders were compared without spin–orbit coupling, which is strong on Ir, and can change which is lowest.", "r²SCAN can give a metal moments that are too large, or that the real one lacks, and can choose the wrong order."], "caution": "Some of these results are doubtful; see the notes after them.", "structure": {"cell": {"a": 9.328, "c": 11.144}, "sites": [["Ca", "6a", 0, 0, 0.25], ["Ca", "18e", 0.3615, 0, 0.25], ["Ir", "6b", 0, 0, 0], ["O", "36f", 0.0321, 0.1918, 0.3959]], "relaxed_in": "r²SCAN", "starting_structure": "a measured one from the Crystallography Open Database"}, "values": {"barrier_in_all_three_directions_eV": 1.2, "hops_calculated_in_DFT": [{"between": "two O sites", "length_Å": 2.85, "saddle_above_the_lowest_form_eV": 1.02}, {"between": "two O sites", "length_Å": 2.84, "saddle_above_the_lowest_form_eV": 1.2}, {"between": "two O sites", "length_Å": 2.93, "saddle_above_the_lowest_form_eV": 1.23}], "neighbours_of_the_moving_atom": {"at_the_limiting_saddle": "3 Ca at 2.28 Å and 2 Ir at 2.76 Å", "nearest_other_atom_there": "O at 2.95 Å", "nearest_Ca_there_had_they_not_moved": "2.08 Å", "nearest_Ca_when_it_is_on_its_lattice_site": "4 at 2.32 to 2.48 Å"}, "size_correction_in_the_barrier_eV": 0.06, "by_the_learned_potential_alone": {"barrier_in_all_three_directions_eV": 0.9, "energies_along_the_limiting_hop_without_size_correction_eV": [0.0, 0.13, 0.59, 0.92, 0.59, 0.15, 0.01], "limiting_hop_bows_by_Å": 0.2}}, "ground_state": {"method": "r²SCAN", "program": "dft", "energy_above_hull_meV_per_atom": 30, "magnetic_order": "ferromagnetic", "kind_of_order_is_decided_in_this_method": false}, "notes_on_the_results": {"notes": ["The supercell's net moment is 6.0 μB with the vacancy at rest, and 4.0 at the saddle. Each was started from one pattern of spins, and other states of the spins or orbitals, which weren't searched, could shift the barrier.", "On the potential's vacancy and saddle, r²SCAN found forces of 0.11 eV/Å (rms). Relaxing them in r²SCAN moved atoms by up to 0.04 Å. That took 2 steps for the vacancy and 1 step for the saddle.", "Of 7 candidate hops, the potential has a finished band for 4. With no correction for the cell's size, it has the limiting hop's top at 0.92 eV. The lowest hop that this calculation left to the potential is one of 2.87 Å along ⟨2 −1 0⟩, with its top at 0.50 eV. Those with no finished band include one of 3.29 Å, whose roughly relaxed middle lies at 2.14 eV.", "The easiest path takes 1.20 eV, by a calculation that rests partly on structures which only the potential relaxed.", "To the potential this lattice is squeezed, with a mean pressure of 3.4 GPa, which can shift its own values. PET-OMat takes no spins as input, and learned mostly from parallel ones.", "In the supercell the potential has 0.86 eV for the saddle that limits its own easiest path, and on the same structures, with no atom moved, a second potential, MACE-MPA-0, has 0.71 eV.", "The remaining notes are on the crystal's structure and ground state.", "The magnetic order is undecided, since the lowest states are too close to rank with confidence.", "A distortion to a lower symmetry strains the crystal by up to 1.0% and shifts atoms by up to 0.03 Å, which is averaged out in the structure that is given."]}, "run_times": {"this_property": ["The learned potential PET-OMat, relaxations and nudged elastic bands for a vacancy's hops, then single points of the smaller cell in MACE-MPA-0 (65 atoms, at least 4 paths, minima and saddles relaxed again with 197 atoms): 97 s on 16 vCPUs (Intel Xeon).", "The learned potential PET-OMat, finite-difference Hessian to precondition DFT's steps, 4 runs (65 atoms): 28 to 42 s each on 4 vCPUs, summing to 2.2 min.", "r²SCAN single point, 10 runs (65 atoms, 100 k-points, spin-polarised): 4.0 to 13 min each on 16 vCPUs (AMD EPYC), summing to 86 min.", "Together these used 24 vCPU-hours."]}}